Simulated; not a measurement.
{"reaction": "[Hg(H₂O)₆]²⁺ + C₂H₄NO₂⁻ ⇌ [Hg(C₂H₅NO₂)(OH)(H₂O)]⁺ + 4 H₂O", "what": "Binding of C₂H₄NO₂⁻, to give Hg(II) with 1 × glycinate, at a net charge of +1", "ligand": {"name": "glycinate", "as_a_neutral_molecule": "C₂H₅NO₂", "SMILES_without_its_movable_protons,_and_with_its_donors_numbered": "[NH2:1]CC([O-:2])=[O:3]"}, "about": "An equilibrium in water at 25 °C and infinite dilution, of the sort that decides what wet etches, cleans and polishes dissolve and keep in solution. A complex here has one central atom, and is given in its lowest form found, with whatever number of bound waters that has. Ions and ligands are crossed to fill series, so many of these species would really precipitate, polymerise or react further, or form too slowly to be seen, and none of that is considered.", "series": ["Binding of C₂H₄NO₂⁻, to give M(II) with 1 × glycinate, at a net charge of +1", "Binding of L, with a charge of −1, to give Hg(II) with 1 × L, at a net charge of +1", "Binding of C₂H₄NO₂⁻, to give Hg(II) with n × glycinate, at a net charge of +2 − n"], "method": {"solvent": "There are two models of the water, both inside a continuum. The fuller one gives each solute 12 explicit outer waters, beyond any that are bound to its centre. The other has no outer waters. The continuum has no hydrogen bonds, and hydrates small or highly charged ions too weakly, so without outer waters a reaction that neutralises charge is often too favourable by many powers of ten.", "structures": "The learned potential OrbMol-v2, with a cheap continuum and corrections from DFT, searched the number of bound waters, the donors, the protons' places, the shape and the conformation. The lowest forms were then relaxed in B3LYP-D4 by PySCF, in C-PCM water with SMD's radii, with def2-SVP on H to F, def2-TZVP on heavier atoms (less the main groups' f functions), and diffuse functions on N, chalcogens and halogens. They were ranked by their free energy in ωB97M-V, the main method, less 8 kJ/mol for each bound water, which is our estimate of its gain from outer waters. The lowest was given outer waters, as were any close second and any likely form with one or two more bound waters, which may last only among outer ones. The lowest of those was then taken, by that method and the potential's vibrations, or by DFT's own where those were in doubt. It's used in every method. The model with no outer waters uses the form from which that cluster was begun, which needn't be its own lowest. Except under its clusters, a species is described below as it is with no outer waters.", "outer_waters": "The learned potential searched about 250 arrangements of the outer waters on that form, and B3LYP-D4 relaxed the whole of the likeliest cluster in which the solute keeps its protons and ligands. Its vibrations are from one-sided differences of DFT's forces, less the potential's estimate of their anharmonic error. A solute X has the chemical potential of X(H₂O)₁₂, less that of (H₂O)₁₂ at a twelfth of the liquid's concentration. One minimum so stands for the liquid's many arrangements. Bound waters may come off as it relaxes, which leaves more than 12 outer ones, and those further ones are subtracted at water's own chemical potential. The solute's conformation isn't searched again among the waters, so it may keep an inner hydrogen bond that they would really open. A free ligand, or an ion with only water's ligands, usually has the mean of two or three independent searches. Any CCSD(T) value with outer waters is ωB97M-V's, plus what CCSD(T) changes in the reaction without them, in which each proton is for this counted as H₃O⁺ less H₂O. There is none if a species has another form among the waters.", "free_energies": "All methods share the terms for nuclear motion: a rigid rotor with B3LYP-D4's unscaled harmonic vibrations, from differences of its forces, with Grimme's free-rotor entropy for modes under about 100 cm⁻¹. Small imaginary wavenumbers, which waters' nearly free turns often give, count as real. The terms include the spin's multiplicity and the symmetry number, which for a complex and its clusters is that of its donors on the nearest ideal polyhedron, halved if it's chiral and its ligand isn't. A linear complex has the whole molecule's, if that is larger. Other forms, conformers and orbital degeneracy aren't counted. Solutes are at 1 mol/L, and water is the pure liquid.", "energies": "Final energies are single points by PySCF, in the def2-TZVPD basis with density fitting, in SMD's continuum of water at 25 °C, with SMD18's radii for Br and I and at least 2 Å for each metal. Elements past Kr have def2's scalar-relativistic core potentials, and there is no other relativity, no spin–orbit coupling and no counterpoise correction. The second continuum is C-PCM, with 1.2 times the van der Waals radii (1.32 Å for H, and at least 2.4 Å for metals) and no surface tensions. The values in a vacuum are on the same structures. There most ions with two or more negative charges don't bind their last electrons, which only the basis holds in. CCSD(T) is a composite estimate of its basis limit in a vacuum, with ωB97M-V's solvation energy added: Hartree–Fock in quadruple zeta, MP2's correlation extrapolated from triple and quadruple zeta (both by PySCF), and Psi4's DLPNO-CCSD(T) less its local MP2 in triple zeta, with its normal cut-offs, but for a tight one on pairs and looser ones on triples. The bases are jun-cc-pV(n+d)Z for H, B to F and Al to Cl, cc-pwCVnZ for the d block, and aug-cc-pwCVnZ less its highest diffuse shell for the heavier p block, with core potentials from Cu on. The d block's outer cores and the heavier p block's d shells are correlated, and other cores are frozen. On 14 small reactions of ours, the local approximation was 0.014 eV (0.6% of their mean size) from canonical CCSD(T) on average, and at most 0.04 eV (3%), and bound every complex a little too weakly.", "water": "With outer waters, a water molecule's chemical potential is the step from (H₂O)₁₂ to (H₂O)₁₃, by the means of about 16 searches of each. Without them, it's that of one molecule in the continuum, at 55.34 mol/L.", "properties": "Charges, spins and Wiberg's bond orders are of ωB97M-V's orbitals in SMD, in intrinsic atomic orbitals that are built on the free atoms' Hartree–Fock orbitals. The frontier levels are that calculation's too, where the lowest empty one is often a diffuse state, and the dipole is about the centre of mass.", "tests": "Of 464 species that were searched again with twice the starts, 13 came out over 14 kJ/mol lower with outer waters, which is 2.5 powers of ten in a constant, and 13 as much higher. The largest fall was 25 kJ/mol. Of 925 searches of outer waters on ions that had several, 1 ended over 25 kJ/mol above their middle one, or the lower of two. Such a stray is left out, but wouldn't be noticed in a complex with a ligand, which nearly always has only one. In 189 reactions with no outer waters, ωB97M-V/def2-QZVPPD was 2.9 kJ/mol from the main method on average (4.2% of their free energies' mean size). In 189 reactions with no outer waters, ωB97M-V by Psi4 was 0.9 kJ/mol from the main method on average (1.3% of their free energies' mean size).", "runs": "The runs below include those on rival forms, whose warnings needn't apply to the forms that are used."}, "results": [{"model": "with 12 outer waters", "equation": "[Hg(H₂O)₆]²⁺ + C₂H₄NO₂⁻ ⇌ [Hg(C₂H₅NO₂)(OH)(H₂O)]⁺ + 4 H₂O", "known_error": "Against 553 binding constants that were measured, or follow from measured constants, ωB97M-V's values with 12 outer waters were 2.5 powers of ten off on average (50% of their mean size), with a mean error of +1.8. The other methods' average misses were: PBE0-D3(BJ) 3.3, r²SCAN-D4 2.9, CCSD(T) 2.5 (on 131). Between like-charged cases that differ only in the ion or the ligand, the 2741 changes were off by 67% of their measured mean size, and 92% of the 1754 of a power of ten or more had the right sign. Within one oxidation state, the 2708 changes were off by 67% of their measured mean size, and 92% of the 1736 of a power of ten or more had the right sign. The check of ωB97M-V, whose marks were 2 powers of ten, 50% and 85%, was missed. For the 172 with a ligand that we class, like this one, as binding by two donors, the mean error was +2.3, with a standard deviation of 1.8. For the 137 with this case's charges, the mean error was +1.3, with a standard deviation of 2.0. For the 16 with this ion, the mean error was +0.4, with a standard deviation of 3.3. For the 20 with this ligand, the mean error was +0.5, with a standard deviation of 1.9.", "scatter": "Independent searches of one solute's outer waters scatter by about 6 kJ/mol, which here is a standard deviation of about 1.4 in the value.", "log₁₀ K of binding": {"ωB97M-V": 7.4, "PBE0-D3(BJ)": 11.7, "r²SCAN-D4": 9.4}, "agreement": "The 3 methods agree in sign, and span 4.3, or 58% of ωB97M-V's value. They share the structures and the model of the water, whose errors aren't in that spread."}, {"model": "with no outer waters", "equation": "[Hg(H₂O)₆]²⁺ + C₂H₄NO₂⁻ ⇌ [Hg(C₂H₅NO₂)(OH)]⁺ + 5 H₂O", "known_error": "Against 553 binding constants that were measured, or follow from measured constants, ωB97M-V's values with no outer waters were 9.3 powers of ten off on average (185% of their mean size), with a mean error of +9.3. The other methods' average misses were: PBE0-D3(BJ) 10.0, r²SCAN-D4 10.1, LC-ωPBE-D3(BJ) 10.4, CCSD(T) 9.1 (on 188). Between like-charged cases that differ only in the ion or the ligand, the 2741 changes were off by 121% of their measured mean size, and 93% of the 1754 of a power of ten or more had the right sign. Within one oxidation state, the 2708 changes were off by 120% of their measured mean size, and 93% of the 1736 of a power of ten or more had the right sign. The check of ωB97M-V, whose marks were 2 powers of ten, 50% and 85%, was missed. For the 172 with a ligand that we class, like this one, as binding by two donors, the mean error was +9.8, with a standard deviation of 4.6. For the 137 with this case's charges, the mean error was +7.7, with a standard deviation of 4.2. For the 16 with this ion, the mean error was +5.6, with a standard deviation of 5.1. For the 20 with this ligand, the mean error was +7.0, with a standard deviation of 3.0.", "log₁₀ K of binding": {"ωB97M-V": 18.8, "PBE0-D3(BJ)": 22.8, "r²SCAN-D4": 20.3, "LC-ωPBE-D3(BJ)": 22.9, "CCSD(T)": 26.3}, "agreement": "The 5 methods agree in sign, and span 7.5, or 40% of ωB97M-V's value. They share the structures and the model of the water, whose errors aren't in that spread.", "in_another_continuum": {"ωB97M-V in C-PCM": 21.2}}], "free_energy's_parts_kJ_per_mol": {"ωB97M-V energy in a vacuum": -766.6, "ωB97M-V SMD solvation": 735.7, "B3LYP-D4 nuclear motion, with spin and symmetry": -76.6, "total with no outer waters": -107.5, "ωB97M-V change to the model with outer waters": 65.4, "total with 12 outer waters": -42.1}, "species": [{"species": "[Hg(H₂O)₆]²⁺", "spin": "singlet", "coordination_number": 6, "shape": "octahedral", "bonds_to_the_centre": [{"donor": "H₂O", "B3LYP-D4_lengths_Å": [2.402, 2.407, 2.409, 2.412, 2.415, 2.415], "ωB97M-V_bond_orders": [0.13, 0.12, 0.12, 0.12, 0.12, 0.12]}], "ωB97M-V_charges_e": {"Hg": 1.53, "H₂O, on average": 0.08}, "most_positive_proton": {"on": "O", "ωB97M-V_charge_e": 0.434, "B3LYP-D4_bond_length_Å": 0.972}, "ωB97M-V_levels_eV": {"highest filled": -11.367, "lowest empty": -0.404}, "ωB97M-V_dipole_D": 6.81, "ωB97M-V_SMD_solvation_energy_kJ_per_mol": -915.9, "CCSD_T1_diagnostic": 0.012, "B3LYP-D4_zero_point_energy_kJ_per_mol": 376.8, "B3LYP-D4_symmetric_stretch_of_the_bonds_to_the_centre_cm⁻¹": 297, "symmetry_number": 24, "searched": {"relaxations by the learned potential": 264, "constitutions ranked by DFT": 12, "forms that DFT began to relax": 9}, "other_forms": [{"form": "[Hg(H₂O)₇]²⁺", "spin": "singlet", "shape": "capped octahedral", "donors": {"H₂O": 7}, "free_energy_above_it_with_no_outer_waters_kJ_per_mol": {"ωB97M-V": 3.3, "PBE0-D3(BJ)": 9.0, "r²SCAN-D4": 0.2, "LC-ωPBE-D3(BJ)": 9.9}}, {"form": "[Hg(H₂O)₅]²⁺", "spin": "singlet", "shape": "trigonal bipyramidal", "donors": {"H₂O": 5}, "free_energy_above_it_with_no_outer_waters_kJ_per_mol": {"ωB97M-V": 6.7, "PBE0-D3(BJ)": 5.3, "r²SCAN-D4": 10.8, "LC-ωPBE-D3(BJ)": 2.3}}], "forms_compared_with_outer_waters": {"about": "Each is from its own search, and as DFT left it. Their free energies are by ωB97M-V and the learned potential's vibrations, and are unsure by about 10 kJ/mol. ", "forms": [{"form": "[Hg(H₂O)₆]²⁺", "spin": "singlet", "shape": "octahedral", "donors": {"H₂O": 6}, "free_energy_kJ_per_mol": 0}, {"form": "[Hg(H₂O)₇]²⁺", "spin": "singlet", "shape": "capped octahedral", "donors": {"H₂O": 7}, "free_energy_kJ_per_mol": 2}]}, "its_clusters_with_outer_waters": [{"hydrogen_bonds_given_to_the_outer_waters": 11, "hydrogen_bonds_taken_from_them": 4, "ωB97M-V_charge_on_them_e": 0.54, "B3LYP-D4_bonds_to_the_centre_Å": {"H₂O": [2.386, 2.406, 2.412, 2.422, 2.432, 2.455]}, "ωB97M-V_chemical_potential_less_that_with_no_outer_waters_kJ_per_mol": -19.4}, {"hydrogen_bonds_given_to_the_outer_waters": 11, "hydrogen_bonds_taken_from_them": 3, "ωB97M-V_charge_on_them_e": 0.63, "B3LYP-D4_bonds_to_the_centre_Å": {"H₂O": [2.362, 2.407, 2.408, 2.448, 2.449, 2.476]}, "ωB97M-V_chemical_potential_less_that_with_no_outer_waters_kJ_per_mol": -22.4}]}, {"species": "C₂H₄NO₂⁻", "spin": "singlet", "most_positive_proton": {"on": "N", "ωB97M-V_charge_e": 0.298, "B3LYP-D4_bond_length_Å": 1.021}, "ωB97M-V_most_negative_donor's_charge_e": -0.8, "ωB97M-V_levels_eV": {"highest filled": -9.152, "lowest empty": 1.204}, "ωB97M-V_dipole_D": 8.14, "ωB97M-V_SMD_solvation_energy_kJ_per_mol": -314.9, "CCSD_T1_diagnostic": 0.0159, "B3LYP-D4_zero_point_energy_kJ_per_mol": 174.2, "symmetry_number": 1, "searched": {"relaxations by the learned potential": 132, "constitutions ranked by DFT": 1, "forms that DFT began to relax": 1}, "its_clusters_with_outer_waters": [{"hydrogen_bonds_given_to_the_outer_waters": 0, "hydrogen_bonds_taken_from_them": 6, "ωB97M-V_charge_on_them_e": -0.44, "ωB97M-V_chemical_potential_less_that_with_no_outer_waters_kJ_per_mol": -21.5}, {"hydrogen_bonds_given_to_the_outer_waters": 0, "hydrogen_bonds_taken_from_them": 6, "ωB97M-V_charge_on_them_e": -0.46, "ωB97M-V_chemical_potential_less_that_with_no_outer_waters_kJ_per_mol": -17.7}, {"hydrogen_bonds_given_to_the_outer_waters": 0, "hydrogen_bonds_taken_from_them": 5, "ωB97M-V_charge_on_them_e": -0.42, "ωB97M-V_chemical_potential_less_that_with_no_outer_waters_kJ_per_mol": -10.9}]}, {"species": "[Hg(C₂H₅NO₂)(OH)]⁺", "spin": "singlet", "coordination_number": 3, "shape": "distorted T-shaped", "opposite_each_other": ["OH and amine N of C₂H₅NO₂"], "bonds_to_the_centre": [{"donor": "amine N of C₂H₅NO₂", "B3LYP-D4_lengths_Å": [2.109], "ωB97M-V_bond_orders": [0.38]}, {"donor": "carboxyl O of C₂H₅NO₂", "B3LYP-D4_lengths_Å": [2.794], "ωB97M-V_bond_orders": ["under 0.03"]}, {"donor": "OH", "B3LYP-D4_lengths_Å": [1.994], "ωB97M-V_bond_orders": [0.49]}], "ωB97M-V_charges_e": {"Hg": 1.33, "C₂H₅NO₂": 0.3, "OH": -0.63}, "the_ligands'_movable_protons_are_on": {"carboxyl O": 1}, "most_positive_proton": {"on": "O", "ωB97M-V_charge_e": 0.44, "B3LYP-D4_bond_length_Å": 0.978}, "ωB97M-V_levels_eV": {"highest filled": -11.094, "lowest empty": 0.189}, "ωB97M-V_dipole_D": 11.24, "ωB97M-V_SMD_solvation_energy_kJ_per_mol": -341.2, "CCSD_T1_diagnostic": 0.0158, "B3LYP-D4_zero_point_energy_kJ_per_mol": 250.5, "symmetry_number": 1, "searched": {"relaxations by the learned potential": 176, "constitutions ranked by DFT": 32, "forms that DFT began to relax": 9}, "other_forms": [{"form": "[Hg(C₂H₅NO₂)(OH)]⁺", "spin": "singlet", "shape": "linear", "donors": {"carboxyl O of C₂H₅NO₂": 1, "OH": 1}, "the_ligands'_movable_protons_are_on": {"amine N": 1}, "free_energy_above_it_with_no_outer_waters_kJ_per_mol": {"ωB97M-V": 1.8, "PBE0-D3(BJ)": 1.5, "r²SCAN-D4": -4.3, "LC-ωPBE-D3(BJ)": 2.1}}, {"form": "[Hg(C₂H₅NO₂)(OH)(H₂O)]⁺", "spin": "singlet", "shape": "T-shaped", "donors": {"carboxyl O of C₂H₅NO₂": 1, "H₂O": 1, "OH": 1}, "the_ligands'_movable_protons_are_on": {"amine N": 1}, "free_energy_above_it_with_no_outer_waters_kJ_per_mol": {"ωB97M-V": 10.7, "PBE0-D3(BJ)": 12.4, "r²SCAN-D4": 3.1, "LC-ωPBE-D3(BJ)": 13.7}}], "B3LYP-D4_harmonic_wavenumbers_cm⁻¹": "53 79 114 123 130 190 260 463 477 509 570 601 664 731 878 939 982 1077 1167 1182 1208 1315 1351 1403 1456 1568 1753 3087 3149 3448 3507 3684 3763", "B3LYP-D4_atoms_Å": "Hg 0.000 0.000 0.000; N 1.588 0.648 1.227; C 1.431 0.448 2.681; C 0.057 0.857 3.165; O -0.889 1.062 2.426; O 0.002 0.935 4.484; H 1.726 1.645 1.020; H 2.442 0.172 0.914; H 2.198 1.020 3.224; H 1.568 -0.618 2.917; O -1.516 -0.590 -1.153; H -0.905 1.159 4.773; H -1.135 -0.998 -1.949", "forms_compared_with_outer_waters": {"about": "Each is from its own search, and as DFT left it. Their free energies are by ωB97M-V and the learned potential's vibrations, and are unsure by about 10 kJ/mol. ", "forms": [{"form": "[Hg(C₂H₅NO₂)(OH)(H₂O)]⁺", "spin": "singlet", "shape": "seesaw", "donors": {"amine N of C₂H₅NO₂": 1, "carboxyl O of C₂H₅NO₂": 1, "OH": 1, "H₂O": 1}, "the_ligands'_movable_protons_are_on": {"carboxyl O": 1}, "free_energy_kJ_per_mol": 0}, {"form": "[Hg(C₂H₅NO₂)(OH)]⁺", "spin": "singlet", "shape": "T-shaped", "donors": {"amine N of C₂H₅NO₂": 1, "carboxyl O of C₂H₅NO₂": 1, "OH": 1}, "the_ligands'_movable_protons_are_on": {"carboxyl O": 1}, "free_energy_kJ_per_mol": 13}, {"form": "[Hg(C₂H₅NO₂)(OH)]⁺", "spin": "singlet", "shape": "linear", "donors": {"carboxyl O of C₂H₅NO₂": 1, "OH": 1}, "the_ligands'_movable_protons_are_on": {"amine N": 1}, "free_energy_kJ_per_mol": 21}, {"form": "[Hg(C₂H₅NO₂)(OH)(H₂O)₂]⁺", "spin": "singlet", "shape": "seesaw", "donors": {"carboxyl O of C₂H₅NO₂": 1, "H₂O": 2, "OH": 1}, "the_ligands'_movable_protons_are_on": {"amine N": 1}, "free_energy_kJ_per_mol": 22}]}, "its_clusters_with_outer_waters": [{"its_form_in_this_cluster": {"form": "[Hg(C₂H₅NO₂)(OH)(H₂O)]⁺", "spin": "singlet", "shape": "seesaw", "donors": {"amine N of C₂H₅NO₂": 1, "carboxyl O of C₂H₅NO₂": 1, "OH": 1, "H₂O": 1}, "the_ligands'_movable_protons_are_on": {"carboxyl O": 1}}, "hydrogen_bonds_given_to_the_outer_waters": 6, "hydrogen_bonds_taken_from_them": 4, "ωB97M-V_charge_on_them_e": 0.14, "B3LYP-D4_bonds_to_the_centre_Å": {"amine N of C₂H₅NO₂": [2.117], "carboxyl O of C₂H₅NO₂": [2.69], "OH": [2.027], "H₂O": [2.708]}, "ωB97M-V_chemical_potential_less_that_with_no_outer_waters_kJ_per_mol": -17.4}], "the_first_cluster's_B3LYP-D4_atoms_Å": "Hg 0.000 0.000 0.000; N 0.097 0.450 -2.067; C -1.060 1.116 -2.676; C -2.384 0.716 -2.056; O -2.480 0.041 -1.040; O -3.413 1.204 -2.710; H 0.318 -0.455 -2.523; H 0.944 1.030 -2.153; H -1.097 0.912 -3.756; H -0.966 2.204 -2.547; O 0.189 -0.578 1.934; O -0.830 2.558 0.317; H -4.291 1.117 -2.161; H 0.855 -1.306 1.904; H 0.057 2.862 0.611; H -1.373 2.415 1.128; O 1.837 2.954 0.955; H 2.247 3.805 1.170; H 1.821 2.433 1.803; O 2.710 1.543 -1.239; H 2.470 2.078 -0.442; H 3.457 2.004 -1.650; O 1.510 1.433 3.155; H 1.027 0.664 2.744; H 2.310 1.051 3.545; O 1.247 -2.110 -2.748; H 1.975 -1.845 -2.137; H 1.669 -2.207 -3.615; O -2.599 4.376 -0.831; H -2.704 4.242 -1.799; H -1.880 3.768 -0.544; O -3.159 3.937 -3.541; H -2.431 4.049 -4.171; H -3.263 2.970 -3.448; O 2.226 -2.400 1.459; H 2.945 -2.363 2.107; H 2.581 -1.947 0.657; O 3.091 -1.163 -0.887; H 3.015 -0.178 -0.970; H 4.021 -1.367 -1.068; O -4.537 2.930 0.518; H -3.954 2.520 1.195; H -3.916 3.496 -0.005; O -2.299 -0.640 2.905; H -2.294 -0.850 3.851; H -1.352 -0.726 2.610; O -5.523 1.233 -1.301; H -5.743 0.386 -0.884; H -5.199 1.825 -0.561; O -2.622 1.993 2.334; H -2.542 1.039 2.602; H -2.589 2.500 3.159"}], "run_times": ["a search by a learned potential (OrbMol-v2, with a cheap continuum), with single points by B3LYP-D4 in C-PCM water in PySCF, 3 runs (3 to 19 atoms): 18 to 191 s each on 8 vCPUs (AMD EPYC).", "relaxation of the likeliest forms by B3LYP-D4 in C-PCM water, in PySCF, 4 runs (19 to 22 atoms): 217 to 502 s each on 8 vCPUs (AMD EPYC, Intel Xeon).", "a search by a learned potential (OrbMol-v2, with a cheap continuum), with single points and forces by B3LYP-D4 in C-PCM water in PySCF, 2 runs (22 to 25 atoms): 355 to 727 s each on 8 vCPUs (AMD EPYC).", "relaxation of the likeliest forms by B3LYP-D4 in C-PCM water, in PySCF, 2 runs (3 to 9 atoms): 17 to 30 s each on 4 vCPUs (AMD EPYC).", "vibrations by B3LYP-D4 in C-PCM water, in PySCF, 4 runs (3 to 13 atoms): 5 to 372 s each on 4 vCPUs (AMD EPYC, Intel Xeon).", "def2-TZVPD single points in PySCF, in four functionals in SMD water, and in ωB97M-V also in C-PCM and a vacuum, 12 runs (3 to 22 atoms): 11 to 422 s each on 4 vCPUs (AMD EPYC, Intel Xeon).", "vibrations by B3LYP-D4 in C-PCM water, in PySCF, 5 runs (16 to 22 atoms): 173 to 445 s each on 16 vCPUs (AMD EPYC, Intel Xeon).", "a search of outer waters by a learned potential (OrbMol-v2, with a cheap continuum), 11 runs (45 to 58 atoms): 606 to 1,321 s each on 32 vCPUs (AMD EPYC, Intel Xeon).", "relaxation with outer waters by B3LYP-D4 in C-PCM water, in PySCF, 11 runs (45 to 58 atoms): 525 to 1,038 s each on 16 vCPUs (AMD EPYC, Intel Xeon).", "def2-TZVPD single points in PySCF, in three functionals in SMD water, 2 runs (58 atoms): 706 to 980 s each on 32 vCPUs (AMD EPYC).", "def2-TZVPD single points in PySCF, in three functionals in SMD water, 9 runs (45 to 55 atoms): 602 to 1,622 s each on 16 vCPUs (AMD EPYC, Intel Xeon).", "vibrations with outer waters by B3LYP-D4 in C-PCM water, in PySCF, 9 runs (45 to 55 atoms): 1,414 to 2,951 s each on 32 vCPUs (AMD EPYC, Intel Xeon).", "a search for forms with more bound waters by a learned potential (OrbMol-v2, with a cheap continuum), with single points by B3LYP-D4 in C-PCM water in PySCF (19 atoms): 72 s on 8 vCPUs (Intel Xeon)."]}